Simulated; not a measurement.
{"formula": "La2CuSnO6", "space_group": "P2_1/m", "property": "Mössbauer parameters", "of": {"nucleus": "119Sn"}, "method": {"name": "r²SCAN", "program": "dft", "known_error": "In our tests its isomer shifts missed 27 measured ones by 0.12 mm/s on average, and its splittings were typically a quarter off, and too large for tin(II)."}, "notes": ["The parameters are for atoms at rest. Velocities are for the γ ray of 23.87 keV. They are calculated without the U, on the structure and in the magnetic order that r²SCAN+U gave. The splitting has the sign of eQVzz, for the excited level's tabulated quadrupole moment Q of −132 mb (Stone, IAEA, INDC(NDS)-0833, 2021). A site's number counts its element's sites in the structure's order.", "The hyperfine field rests on the calculated magnetic order, leaves out its orbital and dipolar parts, and isn't given as a value. At Sb in Pd₂MnSb it was 15% too large (Phys. Rev. C 13, OSTI 7362589).", "The isomer shift is against CaSnO₃ or SnO₂, from the density at the nucleus by a straight line that is fitted to the measured shifts of 27 sites. How well it ranks similar crystals hasn't been tested.", "Spin–orbit coupling is left out, which can move the gradients at and beside Sn. In our tests it moved some heavy elements' by next to nothing, and Bi's in Bi₂Se₃ by over half.", "The gradients are those of the magnetic state, whose order, uneven filling of the orbitals or slight distortion can give a site a gradient or an asymmetry that the structure's symmetry forbids.", "The remaining notes are on the crystal's structure and ground state.", "In our tests on ten oxides and oxychlorides of divalent Cu, the gap in r²SCAN with a U missed measured ones by 0.4 eV on average, and was from 1.0 too narrow to 0.4 too wide.", "r²SCAN+U can choose the wrong magnetic order, or give one to a crystal that really has none."], "caution": "The crystal's structure or ground state is in some doubt; see the notes after the results.", "structure": {"cell": {"a": 7.809, "b": 7.81, "c": 8.574, "beta": 91.26}, "sites": [["La", "2e", 0.2112, 0.25, 0.2435], ["La", "2e", 0.2296, 0.25, 0.804], ["La", "2e", 0.7197, 0.25, 0.7883], ["La", "2e", 0.7217, 0.25, 0.2283], ["Cu", "2a", 0, 0, 0], ["Cu", "2b", 0.5, 0, 0], ["Sn", "2c", 0, 0, 0.5], ["Sn", "2d", 0.5, 0, 0.5], ["O", "2e", 0.0742, 0.25, 0.5426], ["O", "2e", 0.4764, 0.25, 0.4172], ["O", "2e", 0.532, 0.25, 0.0111], ["O", "2e", 0.9657, 0.25, 0.9709], ["O", "4f", 0.0502, 0.5525, 0.729], ["O", "4f", 0.2487, 0.5432, 0.4267], ["O", "4f", 0.2505, 0.0348, 0.0384], ["O", "4f", 0.4417, 0.0512, 0.7256]], "relaxed_in": "r²SCAN+U (U = 3 eV on Cu)", "starting_structure": "a calculated one from the Materials Project"}, "values": {"sites": {"Sn1": {"isomer_shift_mm_per_s": 0.14, "quadrupole_splitting_mm_per_s": 0.63, "Vzz_1e21_V_per_m2": -7.31, "asymmetry": 0.5, "Vzz_axis": "towards a neighbouring O", "contact_hyperfine_field_T": null}, "Sn2": {"isomer_shift_mm_per_s": 0.15, "quadrupole_splitting_mm_per_s": 0.69, "Vzz_1e21_V_per_m2": -8.27, "asymmetry": 0.27, "Vzz_axis": "towards a neighbouring O", "contact_hyperfine_field_T": null}}, "mean_isomer_shift_mm_per_s": 0.14}, "ground_state": {"method": "r²SCAN+U", "program": "dft", "energy_above_hull_meV_per_atom": 15, "magnetic_order": "antiferromagnetic"}, "notes_on_the_results": {"notes": ["At Sn1 the calculation gives a contact hyperfine field of size 2.1 T.", "At Sn2 the calculation gives a contact hyperfine field of size 2.1 T.", "By Löwdin's projections, Sn1's valence shell holds 0.80 s and 1.53 p electrons, of which the p orbital along the axis of Vzz holds 0.52 electrons, and the two across it 0.50 each on average; Sn2's valence shell holds 0.81 s and 1.52 p electrons, of which the p orbital along the axis of Vzz holds 0.51 electrons, and the two across it 0.50 each on average. These counts move charge from anions to cations, so they compare only between sites with like neighbours, and to about 0.03 electron. In our tests an imbalance of under 0.2 electron followed the gradient poorly. In a few test crystals an s electron was worth about +3.6 mm/s of shift, and a p electron −0.4.", "The remaining notes are on the crystal's structure and ground state.", "The electrons with a U may settle in several states, and this is the lowest that a search found in this cell."]}, "run_times": {"this_property": ["r²SCAN single point, 3 runs (40 atoms, spin-polarised): from 43 s (3×3×3 k-mesh) to 2.1 min (90 k-points) on 16 vCPUs (AMD EPYC), summing to 4.7 min.", "r²SCAN single point with electric field gradients (40 atoms, 90 k-points, spin-polarised): 86 s on 16 vCPUs (AMD EPYC).", "Together these used 98 vCPU-minutes."]}}